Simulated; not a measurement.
{"formula": "Cs2B12Br12", "space_group": "R-3", "property": "refractive index and optical absorption", "method": {"name": "r²SCAN+rVV10 by independent particles, moved to HSE06's gap, without excitons, local fields, phonons or spin–orbit coupling", "program": "dft", "known_error": "In our tests on 54 crystals with direct gaps over 1.2 eV, it missed the refractive index measured below the gap by 3% on average, while Abbe numbers were about a quarter too high, and absorption near the edge was often only half the measured."}, "notes": ["The onsets share the error of HSE06's gap. In our tests on 150 semiconductors to which it gave 1 to 4 eV, HSE06 missed the measured gap by 0.3 eV on average, and was up to about 1 eV too narrow in ionic ones.", "The remaining notes are on the crystal's structure and ground state.", "The gap in r²SCAN+rVV10 is typically 20 to 30% too narrow, by our tests."], "values": {"refractive_index_at_long_wavelengths": 1.82, "electronic_permittivity": 3.33, "refractive_index_at_589_nm": 1.86, "birefringence_at_long_wavelengths": 0.002, "birefringence_at_589_nm": 0.003, "abbe_number": 36, "onset_of_direct_absorption_at_1_per_μm_eV": 4.55, "onset_above_band_gap_eV": 0.66, "onset_of_direct_absorption_at_10_per_μm_eV": 6.38, "direct_absorption_at_589_nm_per_μm": 0, "efficiency_of_an_ideal_solar_cell_0.5_μm_thick_by_direct_absorption_percent": 0.0}, "structure": {"cell": {"a": 9.819, "c": 46.512}, "sites": [["Cs", "6c", 0, 0, 0.1269], ["Cs", "6c", 0, 0, 0.2874], ["B", "18f", 0.0218, 0.1142, 0.529], ["B", "18f", 0.034, 0.9163, 0.9712], ["B", "18f", 0.036, 0.1839, 0.493], ["B", "18f", 0.0549, 0.8641, 0.0069], ["Br", "18f", 0.0162, 0.745, 0.1833], ["Br", "18f", 0.0409, 0.2582, 0.6508], ["Br", "18f", 0.0436, 0.2446, 0.5622], ["Br", "18f", 0.0713, 0.8192, 0.9377]], "relaxed_in": "r²SCAN+rVV10", "starting_structure": "a calculated one from the Materials Project"}, "ground_state": {"method": "r²SCAN+rVV10", "program": "dft", "energy_above_hull_meV_per_atom": 0, "magnetic_order": "none"}, "notes_on_the_results": {"notes": ["Every transition is moved up by 0.73 eV, which makes the least direct gap 3.89 eV, as in HSE06. That is also its band gap.", "The transition across r²SCAN+rVV10's least direct gap, at Γ, is forbidden or nearly so: its Kane energy 2|p|²/m is under 0.01 eV. The first transition at that point whose mean Kane energy is 1 eV or more lies 2.45 eV higher.", "Direct absorption that is under 1 per μm, but can still matter in a thick piece, begins at the least direct gap of 3.89 eV.", "Some polarisation reaches 1 per μm at 4.46 eV, and at 4.78 eV all of them do, a spread of 0.33 eV. By axis, it is first reached at 4.46 eV across c and 4.78 eV along c.", "Up to 11 eV, the mean ε₂, smoothed by 0.1 eV, has 6 peaks, of which the lowest in energy and the most prominent are 0.20 at 4.8 eV, 5.8 at 6.8 eV, 5.2 at 9.3 eV and 6.8 at 10.3 eV."]}, "run_times": {"this_property": ["HSE06 single point with band energies (52 atoms, 4 k-points, bands at 2 k-points): 30 s on 32 vCPUs (AMD EPYC).", "r²SCAN+rVV10 single point with independent-particle optics (52 atoms, 16 k-points, 372 bands, k·p interpolation between the k-points): 43 s on 16 vCPUs (AMD EPYC).", "r²SCAN+rVV10 single point with independent-particle optics (52 atoms, 16 k-points, 1 k-point for the optics, 103 empty bands): 47 s on 16 vCPUs (AMD EPYC).", "Together these used 40 vCPU-minutes."]}}